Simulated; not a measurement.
{"material": "amorphous Sb₂₈Te₇₂", "family": "selector and phase-change alloys", "design": {"base": "Te", "second": "Sb", "second_percent": 28, "third": null, "third_percent": 0, "fourth": null, "fourth_percent": 0}, "nominal_atomic_percent": {"Sb": 28.0, "Te": 72.0}, "method": "One cell of this glass, which learned potentials quenched from the melt and DFT then relaxed. One cell's values scatter about the glass's. The melts were cooled under a load, which was chosen to bring six trial glasses near their measured densities. So fast a quench leaves more disorder than a real glass has, and the composition may really crystallise or unmix. The cells were relaxed in r²SCAN+rVV10 at one k-point, without spin, first by VASP and then more tightly by our DFT code, which moved this cell's atoms by up to 0.57 Å. The density, the neighbours, the spectrum and HSE06's levels are our DFT code's, of the cells as it left them. The moduli, the formation energy and any dielectric constant are VASP's, of the cells as VASP had left them. A cell counts as relaxed if no force is over 0.15 eV/Å. A learned potential proposes how the ions follow a strain or a field, and directions in which it slides are pinned. That can leave one cell's modulus a fifth too high. The moduli are Voigt's averages, an upper bound. Neighbours are counted within 0.4 Å of the sum of their covalent radii but not across four-membered rings, and their means are over the atoms. The mean bond length averages each kind of bond's median. The formation energy is from the elements' crystals and molecules, whose runs had their own cutoff and k-meshes, with no correction. The electrons' responses are plain r²SCAN's. The spectrum is our DFT code's, of independent electrons on a 2×2×2 mesh, with the empty bands raised by HSE06's shift. Tauc's line is fitted where α is 100,000 to 400,000 per cm. The index is at 1550 nm, from that spectrum alone. The index leaves out the defects' absorption, below the Tauc gap or under 0.25 eV in r²SCAN. A nearly gapless cell's index can be a fifth from the others'. In plain r²SCAN this cell's gap is 0.61 eV at Γ, but 0.45 eV on the spectrum's mesh, so a gap at Γ overstates its band gap.", "check_against_measurements": {"summary": "Against measurements on chalcogenide films and glasses, this method's mean error, and its root-mean-square error in a change, were: density 3% low and 4% (32 cases, and 1 with no value); Young's modulus 14% low and 20% (32 cases); index 7% high and 11% (18 cases); dielectric constant κ 4% high and 24% (8 cases, and 2 with no value); Tauc gap 22% low and 29% (27 cases). Over amorphous materials of all sorts, they were 1% high and 2% for 50 bond lengths, and 1% high and 13% for 53 coordination numbers. Between like materials the Tauc gap did no better than predicting no change. There were too few cases to judge dielectric constant κ. No formation energy or thermal conductivity was compared. The check didn't have our DFT code's relaxation, spectra and levels, so the errors with those are untested.", "properties": {"density": {"bar": "met", "least_change_taken_as_resolved": "10%"}, "Young's modulus": {"bar": "missed, with an error in a change of 20%, against a bar of 13% and 44% for predicting no change", "least_change_taken_as_resolved": "22%"}, "refractive index": {"bar": "missed, with an error in a change of 11%, against a bar of 3.5% and 22% for predicting no change", "least_change_taken_as_resolved": "13%"}, "mean bond length": {"bar": "missed, with an error in a change of 2.7% among films, against a bar of 2% and 22% for predicting no change", "least_change_taken_as_resolved": "4%"}, "mean coordination number": {"bar": "missed, with an error in a change of 13% (15% among films), against a bar of 10% and 69% for predicting no change", "least_change_taken_as_resolved": "17%"}}, "failed": {"Tauc gap, between like materials": "an error in a change of 29%, against a bar of 9% and 24% for predicting no change"}}, "atoms_in_the_cell": {"Sb": 28, "Te": 72}, "density_g_per_cm3": 5.77, "youngs_modulus_gpa": null, "mean_coordination": 2.58, "mean_bond_length_angstrom": 2.884, "formation_energy_ev_per_atom": 0.03, "refractive_index": null, "tauc_gap_ev": 0.719, "bulk_modulus_gpa": null, "shear_modulus_gpa": null, "hse06_gap_between_levels_at_gamma_ev": 0.864, "failures": ["It gave no response to a field. As VASP had left it, its gap in r²SCAN is under 0.25 eV, which is too narrow for a finite field."], "structure_from_the_learned_potential": {"cubic_cell_side_angstrom": 15.03, "positions_angstrom": {"Sb": [[6.97, 10.941, 11.576], [12.432, 5.71, 3.922], [3.094, 5.842, 10.465], [12.644, 9.407, 6.778], [6.847, 2.402, 3.502], [4.458, 13.4, 3.164], [6.748, 3.837, 10.122], [12.973, 13.407, 0.41], [3.27, 8.959, 3.392], [5.922, 7.88, 6.254], [9.992, 0.9, 1.933], [10.777, 12.431, 11.76], [2.333, 10.236, 11.453], [2.634, 3.933, 13.721], [6.591, 6.759, 2.175], [9.348, 5.287, 13.388], [13.174, 13.494, 8.394], [3.267, 0.49, 5.504], [3.605, 4.922, 4.416], [0.522, 3.165, 6.568], [0.867, 2.142, 2.627], [11.469, 12.75, 4.488], [4.385, 14.048, 12.664], [9.35, 11.324, 0.316], [9.211, 12.261, 7.685], [10.459, 4.444, 9.663], [5.839, 8.262, 12.295], [14.605, 4.28, 10.931]], "Te": [[10.049, 6.789, 4.992], [7.651, 14.303, 12.018], [9.588, 2.477, 4.234], [6.422, 0.361, 6.175], [9.285, 8.043, 8.326], [9.476, 7.953, 2.507], [9.904, 2.66, 12.201], [5.076, 5.382, 8.465], [2.567, 11.807, 4.774], [4.406, 11.918, 10.462], [1.298, 14.884, 12.127], [12.628, 0.204, 2.652], [3.655, 3.014, 6.796], [13.918, 11.692, 5.608], [0.403, 0.552, 4.923], [13.536, 11.991, 12.253], [2.061, 2.793, 11.148], [12.818, 3.948, 0.339], [2.048, 12.523, 13.564], [7.259, 10.257, 8.755], [2.564, 14.404, 8.087], [10.261, 13.864, 14.37], [11.691, 6.407, 7.904], [3.059, 7.784, 5.988], [0.145, 7.063, 1.064], [3.67, 2.533, 2.741], [6.244, 12.507, 14.36], [6.898, 4.054, 1.054], [13.857, 9.342, 13.032], [14.269, 7.304, 5.46], [9.719, 10.566, 5.493], [0.305, 1.147, 14.389], [0.294, 0.942, 8.659], [0.949, 11.633, 8.688], [11.438, 11.176, 9.089], [12.065, 5.955, 12.809], [2.415, 14.492, 1.342], [6.958, 14.745, 9.227], [0.74, 10.444, 0.665], [12.672, 3.259, 6.044], [0.127, 8.933, 3.155], [12.322, 2.367, 8.68], [0.793, 6.107, 12.815], [6.211, 9.436, 3.89], [12.227, 7.234, 1.469], [6.59, 12.708, 5.462], [6.723, 0.097, 1.667], [8.708, 13.533, 3.011], [12.684, 8.001, 10.811], [3.598, 9.074, 13.773], [0.554, 5.514, 8.569], [9.791, 9.887, 12.896], [8.412, 6.726, 10.606], [4.506, 1.308, 14.54], [12.224, 14.897, 10.754], [14.776, 9.108, 8.748], [6.552, 5.389, 4.959], [7.571, 8.008, 14.68], [12.65, 1.851, 13.486], [3.875, 8.464, 9.71], [7.294, 1.797, 13.209], [9.906, 4.126, 0.943], [4.392, 11.63, 6.897], [0.434, 12.722, 2.29], [8.524, 3.376, 7.943], [4.76, 11.252, 1.29], [4.981, 1.485, 9.882], [11.958, 10.988, 1.507], [4.981, 5.192, 12.705], [3.679, 6.505, 1.748], [11.11, 14.626, 6.63], [0.578, 4.672, 3.928]]}}, "structure_relaxed_by_dft": {"cubic_cell_side_angstrom": 15.362, "positions_angstrom": {"Sb": [[7.064, 11.184, 11.489], [12.897, 5.813, 4.069], [3.254, 5.969, 10.649], [13.238, 9.655, 6.802], [7.234, 2.462, 3.27], [4.578, 13.537, 3.171], [7.387, 4.526, 10.113], [13.311, 13.335, 0.348], [3.712, 9.234, 3.425], [6.232, 7.983, 6.234], [10.381, 0.639, 1.722], [11.286, 12.206, 11.927], [2.5, 10.625, 11.502], [2.544, 4.646, 14.097], [6.91, 6.705, 2.403], [9.818, 5.438, 13.629], [12.805, 13.677, 8.486], [3.458, 0.579, 6.216], [3.657, 4.885, 4.676], [0.309, 3.263, 6.859], [1.03, 1.925, 3.106], [11.507, 12.844, 4.58], [4.703, 14.484, 13.058], [9.524, 11.561, 0.701], [8.883, 12.405, 7.84], [11.153, 4.727, 9.917], [5.96, 8.542, 12.368], [15.146, 4.22, 11.028]], "Te": [[10.606, 7.398, 4.692], [7.804, 15.023, 12.421], [9.962, 2.387, 3.961], [6.551, 0.512, 6.509], [9.717, 8.16, 8.44], [10.13, 8.354, 2.169], [9.912, 2.999, 12.16], [5.433, 5.802, 8.636], [2.675, 11.962, 4.726], [4.656, 12.386, 10.683], [0.527, 14.639, 12.252], [12.966, 15.226, 2.555], [3.424, 3.245, 7.145], [14.077, 12.165, 5.716], [0.46, 0.458, 5.446], [14.01, 11.855, 12.737], [2.091, 2.828, 11.987], [13.147, 3.67, 15.207], [2.198, 13.06, 13.783], [7.254, 10.205, 8.793], [2.826, 0.059, 9.058], [10.638, 13.768, 14.603], [12.314, 6.907, 8.344], [3.402, 8.042, 6.006], [0.604, 7.205, 1.431], [3.835, 2.343, 3.256], [6.381, 12.782, 14.679], [7.326, 4.233, 0.973], [13.038, 9.487, 13.879], [14.752, 7.499, 5.461], [9.75, 10.807, 5.701], [14.692, 0.283, 14.567], [14.875, 1.553, 9.378], [1.323, 12.018, 8.484], [11.581, 11.203, 9.128], [12.59, 5.94, 12.973], [2.515, 14.868, 1.666], [7.163, 0.034, 9.563], [0.903, 10.745, 0.719], [12.745, 3.502, 6.118], [0.309, 9.304, 3.203], [12.266, 2.236, 8.68], [0.896, 6.51, 12.748], [6.477, 9.704, 3.933], [13.278, 6.699, 1.316], [6.658, 13.168, 5.931], [6.865, 0.107, 1.544], [8.916, 13.91, 2.976], [12.74, 8.237, 11.313], [3.72, 9.458, 13.786], [0.511, 5.665, 8.727], [9.846, 9.315, 14.167], [8.924, 6.953, 10.815], [4.776, 1.455, 14.946], [11.224, 14.724, 10.695], [0.202, 9.493, 8.477], [6.764, 5.364, 5.015], [7.204, 8.618, 14.993], [12.379, 1.637, 13.37], [3.84, 8.651, 9.873], [7.098, 2.132, 13.409], [10.398, 4.172, 0.749], [3.96, 12.156, 7.203], [0.508, 13.019, 2.238], [9.164, 4.003, 7.997], [4.5, 11.591, 1.005], [4.886, 1.467, 10.26], [11.878, 10.643, 2.045], [4.994, 5.539, 12.993], [4.147, 6.599, 1.884], [10.991, 14.783, 6.609], [0.693, 4.587, 4.238]]}}, "structure_as_vasp_had_left_it": {"cubic_cell_side_angstrom": 15.309, "positions_angstrom": {"Sb": [[7.089, 11.106, 11.475], [12.687, 5.791, 4.047], [3.293, 5.878, 10.655], [13.077, 9.729, 6.845], [7.116, 2.472, 3.233], [4.507, 13.492, 3.088], [7.337, 4.422, 10.045], [13.28, 13.422, 0.504], [3.617, 9.214, 3.411], [6.19, 7.962, 6.187], [10.296, 0.677, 1.777], [11.237, 12.254, 12.052], [2.523, 10.533, 11.506], [2.665, 4.45, 14.117], [6.802, 6.756, 2.274], [9.779, 5.388, 13.592], [12.831, 13.672, 8.463], [3.413, 0.573, 6.113], [3.581, 4.932, 4.563], [0.318, 3.322, 6.775], [0.94, 2.002, 3.002], [11.526, 12.911, 4.531], [4.699, 14.372, 13.002], [9.691, 11.431, 0.858], [8.919, 12.376, 7.777], [11.075, 4.735, 9.904], [6.016, 8.449, 12.351], [15.172, 4.143, 11.032]], "Te": [[10.392, 7.339, 4.722], [7.771, 14.948, 12.333], [9.822, 2.419, 4.015], [6.494, 0.489, 6.415], [9.659, 8.202, 8.464], [9.932, 8.172, 2.126], [9.837, 2.977, 12.077], [5.387, 5.737, 8.563], [2.624, 11.92, 4.725], [4.674, 12.284, 10.64], [0.595, 14.509, 12.109], [12.887, 15.276, 2.708], [3.344, 3.23, 7.082], [14.051, 12.219, 5.778], [0.387, 0.565, 5.393], [13.968, 11.816, 12.785], [2.221, 2.748, 11.883], [13.132, 3.62, 15.203], [2.191, 12.958, 13.788], [7.242, 10.15, 8.741], [2.819, 15.285, 8.953], [10.529, 13.734, 14.627], [12.307, 6.904, 8.362], [3.353, 8.0, 5.995], [0.358, 7.307, 1.263], [3.75, 2.368, 3.17], [6.392, 12.678, 14.607], [7.266, 4.219, 0.914], [13.108, 9.345, 13.861], [14.543, 7.455, 5.507], [9.759, 10.783, 5.619], [14.897, 0.527, 14.345], [14.93, 1.563, 9.25], [1.354, 11.953, 8.513], [11.538, 11.233, 9.156], [12.567, 5.867, 12.89], [2.402, 14.848, 1.637], [7.169, 15.289, 9.476], [0.943, 10.627, 0.791], [12.613, 3.493, 6.077], [0.324, 9.175, 3.333], [12.277, 2.28, 8.663], [0.968, 6.364, 12.869], [6.433, 9.656, 3.87], [12.908, 6.897, 1.326], [6.611, 13.078, 5.839], [6.825, 0.072, 1.515], [8.873, 13.833, 3.008], [12.742, 8.166, 11.22], [3.741, 9.308, 13.785], [0.62, 5.676, 8.791], [10.072, 9.254, 14.177], [8.842, 6.892, 10.791], [4.735, 1.399, 14.884], [11.34, 14.755, 10.782], [0.146, 9.459, 8.469], [6.667, 5.354, 4.916], [7.29, 8.678, 14.99], [12.512, 1.665, 13.22], [3.896, 8.573, 9.88], [7.042, 2.115, 13.303], [10.357, 4.055, 0.733], [4.032, 12.072, 7.143], [0.457, 12.927, 2.288], [9.13, 3.993, 7.92], [4.397, 11.508, 0.9], [4.876, 1.415, 10.16], [12.247, 10.995, 2.003], [5.085, 5.456, 13.021], [3.969, 6.539, 1.842], [10.923, 14.777, 6.674], [0.605, 4.662, 4.096]]}}, "notes_on_the_results": {"why_null": "Values of refractive_index that aren't known to be sound are left out. Values of youngs_modulus_gpa, bulk_modulus_gpa and shear_modulus_gpa that aren't known to be sound are left out."}, "run_times": ["melt and quench on a learned NEP in LAMMPS, and an anneal on PET-MAD-S 1.6, 6 runs (100 atoms): 712 to 1,167 s each on 4 vCPUs (AMD EPYC, Intel Xeon).", "r²SCAN+rVV10 relaxation in our DFT code, 5 runs (100 atoms): 83 to 278 s each on 8 vCPUs (AMD EPYC, Intel Xeon).", "r²SCAN optical spectrum and HSE06 levels in our DFT code, 5 runs (100 atoms): 151 to 214 s each on 16 vCPUs (AMD EPYC, Intel Xeon)."]}